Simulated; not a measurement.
{"reaction": "[TeO(OH)₂(H₂O)₂] + C₆H₆O₂ ⇌ [Te(C₆H₄O₂)(OH)₂(H₂O)] + 2 H₂O", "what": "Exchange of hydroxide, oxide or water for C₆H₆O₂, to give Te(IV) with 1 × catecholate, at a net charge of 0", "ligand": {"name": "catecholate", "as_a_neutral_molecule": "C₆H₆O₂", "SMILES_without_its_movable_protons,_and_with_its_donors_numbered": "[O-:1]c1ccccc1[O-:2]"}, "about": "An equilibrium in water at 25 °C and infinite dilution, of the sort that decides what wet etches, cleans and polishes dissolve and keep in solution. A complex here has one central atom, and is given in its lowest form found, with whatever number of bound waters that has. Ions and ligands are crossed to fill series, so many of these species would really precipitate, polymerise or react further, or form too slowly to be seen, and none of that is considered.", "series": ["Exchange of hydroxide, oxide or water for C₆H₆O₂, to give M(IV) with 1 × catecholate, at a net charge of 0", "Exchange of hydroxide, oxide or water for L, with a charge of 0, to give Te(IV) with 1 × L, at a net charge of 0", "Exchange of hydroxide, oxide or water for C₆H₆O₂, to give Te(IV) with n × catecholate, at a net charge of 0", "Exchange of hydroxide, oxide or water for C₆H₆O₂, to give Te(IV) with 1 × catecholate, at a net charge of q"], "method": {"solvent": "There are two models of the water, both inside a continuum. The fuller one gives each solute 12 explicit outer waters, beyond any that are bound to its centre. The other has no outer waters. The continuum has no hydrogen bonds, and hydrates small or highly charged ions too weakly, so without outer waters a reaction that neutralises charge is often too favourable by many powers of ten.", "structures": "The learned potential OrbMol-v2, with a cheap continuum and corrections from DFT, searched the number of bound waters, the donors, the protons' places, the shape and the conformation. The lowest forms were then relaxed in B3LYP-D4 by PySCF, in C-PCM water with SMD's radii, with def2-SVP on H to F, def2-TZVP on heavier atoms (less the main groups' f functions), and diffuse functions on N, chalcogens and halogens. They were ranked by their free energy in ωB97M-V, the main method, less 8 kJ/mol for each bound water, which is our estimate of its gain from outer waters. The lowest was given outer waters, as were any close second and any likely form with one or two more bound waters, which may last only among outer ones. The lowest of those was then taken, by that method and the potential's vibrations, or by DFT's own where those were in doubt. It's used in every method. The model with no outer waters uses the form from which that cluster was begun, which needn't be its own lowest. Except under its clusters, a species is described below as it is with no outer waters.", "outer_waters": "The learned potential searched about 250 arrangements of the outer waters on that form, and B3LYP-D4 relaxed the whole of the likeliest cluster in which the solute keeps its protons and ligands. Its vibrations are from one-sided differences of DFT's forces, less the potential's estimate of their anharmonic error. A solute X has the chemical potential of X(H₂O)₁₂, less that of (H₂O)₁₂ at a twelfth of the liquid's concentration. One minimum so stands for the liquid's many arrangements. Bound waters may come off as it relaxes, which leaves more than 12 outer ones, and those further ones are subtracted at water's own chemical potential. The solute's conformation isn't searched again among the waters, so it may keep an inner hydrogen bond that they would really open. A free ligand, or an ion with only water's ligands, usually has the mean of two or three independent searches. Any CCSD(T) value with outer waters is ωB97M-V's, plus what CCSD(T) changes in the reaction without them, in which each proton is for this counted as H₃O⁺ less H₂O. There is none if a species has another form among the waters.", "free_energies": "All methods share the terms for nuclear motion: a rigid rotor with B3LYP-D4's unscaled harmonic vibrations, from differences of its forces, with Grimme's free-rotor entropy for modes under about 100 cm⁻¹. Small imaginary wavenumbers, which waters' nearly free turns often give, count as real. The terms include the spin's multiplicity and the symmetry number, which for a complex and its clusters is that of its donors on the nearest ideal polyhedron, halved if it's chiral and its ligand isn't. A linear complex has the whole molecule's, if that is larger. Other forms, conformers and orbital degeneracy aren't counted. Solutes are at 1 mol/L, and water is the pure liquid.", "energies": "Final energies are single points by PySCF, in the def2-TZVPD basis with density fitting, in SMD's continuum of water at 25 °C, with SMD18's radii for Br and I and at least 2 Å for each metal. Elements past Kr have def2's scalar-relativistic core potentials, and there is no other relativity, no spin–orbit coupling and no counterpoise correction. The second continuum is C-PCM, with 1.2 times the van der Waals radii (1.32 Å for H, and at least 2.4 Å for metals) and no surface tensions. The values in a vacuum are on the same structures. There most ions with two or more negative charges don't bind their last electrons, which only the basis holds in. CCSD(T) is a composite estimate of its basis limit in a vacuum, with ωB97M-V's solvation energy added: Hartree–Fock in quadruple zeta, MP2's correlation extrapolated from triple and quadruple zeta (both by PySCF), and Psi4's DLPNO-CCSD(T) less its local MP2 in triple zeta, with its normal cut-offs, but for a tight one on pairs and looser ones on triples. The bases are jun-cc-pV(n+d)Z for H, B to F and Al to Cl, cc-pwCVnZ for the d block, and aug-cc-pwCVnZ less its highest diffuse shell for the heavier p block, with core potentials from Cu on. The d block's outer cores and the heavier p block's d shells are correlated, and other cores are frozen. On 14 small reactions of ours, the local approximation was 0.014 eV (0.6% of their mean size) from canonical CCSD(T) on average, and at most 0.04 eV (3%), and bound every complex a little too weakly.", "water": "With outer waters, a water molecule's chemical potential is the step from (H₂O)₁₂ to (H₂O)₁₃, by the means of about 16 searches of each. Without them, it's that of one molecule in the continuum, at 55.34 mol/L.", "properties": "Charges, spins and Wiberg's bond orders are of ωB97M-V's orbitals in SMD, in intrinsic atomic orbitals that are built on the free atoms' Hartree–Fock orbitals. The frontier levels are that calculation's too, where the lowest empty one is often a diffuse state, and the dipole is about the centre of mass.", "tests": "Of 464 species that were searched again with twice the starts, 13 came out over 14 kJ/mol lower with outer waters, which is 2.5 powers of ten in a constant, and 13 as much higher. The largest fall was 25 kJ/mol. Of 925 searches of outer waters on ions that had several, 1 ended over 25 kJ/mol above their middle one, or the lower of two. Such a stray is left out, but wouldn't be noticed in a complex with a ligand, which nearly always has only one. In 189 reactions with no outer waters, ωB97M-V/def2-QZVPPD was 2.9 kJ/mol from the main method on average (4.2% of their free energies' mean size). In 189 reactions with no outer waters, ωB97M-V by Psi4 was 0.9 kJ/mol from the main method on average (1.3% of their free energies' mean size).", "runs": "The runs below include those on rival forms, whose warnings needn't apply to the forms that are used."}, "results": [{"model": "with 12 outer waters", "equation": "[TeO(OH)₂(H₂O)₂] + C₆H₆O₂ ⇌ [Te(C₆H₄O₂)(OH)₂(H₂O)] + 2 H₂O", "known_error": "We found too few measured constants of this sort to check it. As a rough guide, this is the check of our binding constants. Against 553 binding constants that were measured, or follow from measured constants, ωB97M-V's values with 12 outer waters were 2.5 powers of ten off on average (50% of their mean size), with a mean error of +1.8.", "scatter": "Independent searches of one solute's outer waters scatter by about 6 kJ/mol, which here is a standard deviation of about 1.4 in the value.", "log₁₀ K of exchange": {"ωB97M-V": -0.3, "PBE0-D3(BJ)": 0.4, "r²SCAN-D4": 0.7}, "agreement": "The 3 methods differ in sign, and span 1.0. They share the structures and the model of the water, whose errors aren't in that spread."}, {"model": "with no outer waters", "equation": "[TeO(OH)₂(H₂O)] + C₆H₆O₂ ⇌ [Te(C₆H₄O₂)(OH)₂] + 2 H₂O", "known_error": "We found too few measured constants of this sort to check it. As a rough guide, this is the check of our binding constants. Against 553 binding constants that were measured, or follow from measured constants, ωB97M-V's values with no outer waters were 9.3 powers of ten off on average (185% of their mean size), with a mean error of +9.3.", "log₁₀ K of exchange": {"ωB97M-V": 4.3, "PBE0-D3(BJ)": 4.9, "r²SCAN-D4": 5.4, "LC-ωPBE-D3(BJ)": 4.9, "CCSD(T)": 4.4}, "agreement": "The 5 methods agree in sign, and span 1.1, or 26% of ωB97M-V's value. They share the structures and the model of the water, whose errors aren't in that spread.", "in_another_continuum": {"ωB97M-V in C-PCM": 4.5}}], "free_energy's_parts_kJ_per_mol": {"ωB97M-V energy in a vacuum": -32.2, "ωB97M-V SMD solvation": 9.5, "B3LYP-D4 nuclear motion, with spin and symmetry": -2.0, "total with no outer waters": -24.7, "ωB97M-V change to the model with outer waters": 26.7, "total with 12 outer waters": 2.0}, "species": [{"species": "[TeO(OH)₂(H₂O)]", "spin": "singlet", "coordination_number": 4, "shape": "seesaw", "opposite_each_other": ["H₂O and OH"], "bonds_to_the_centre": [{"donor": "O", "B3LYP-D4_lengths_Å": [1.839], "ωB97M-V_bond_orders": [1.16]}, {"donor": "OH", "B3LYP-D4_lengths_Å": [1.991, 2.003], "ωB97M-V_bond_orders": [0.7, 0.67]}, {"donor": "H₂O", "B3LYP-D4_lengths_Å": [2.674], "ωB97M-V_bond_orders": [0.1]}], "ωB97M-V_charges_e": {"Te": 2.05, "OH, on average": -0.5, "O": -1.12, "H₂O": 0.07}, "most_positive_proton": {"on": "O", "ωB97M-V_charge_e": 0.423, "B3LYP-D4_bond_length_Å": 0.972}, "ωB97M-V_levels_eV": {"highest filled": -10.32, "lowest empty": 0.553}, "ωB97M-V_dipole_D": 5.35, "ωB97M-V_SMD_solvation_energy_kJ_per_mol": -122.1, "CCSD_T1_diagnostic": 0.0185, "B3LYP-D4_zero_point_energy_kJ_per_mol": 134.7, "symmetry_number": 0.5, "searched": {"relaxations by the learned potential": 264, "constitutions ranked by DFT": 13, "forms that DFT began to relax": 9}, "other_forms": [{"form": "[TeO(OH)₂]", "spin": "singlet", "shape": "trigonal pyramidal", "donors": {"OH": 2, "O": 1}, "free_energy_above_it_with_no_outer_waters_kJ_per_mol": {"ωB97M-V": -7.1, "PBE0-D3(BJ)": -7.2, "r²SCAN-D4": -5.8, "LC-ωPBE-D3(BJ)": -8.9}}, {"form": "[Te(OH)₄]", "spin": "singlet", "shape": "seesaw", "donors": {"OH": 4}, "free_energy_above_it_with_no_outer_waters_kJ_per_mol": {"ωB97M-V": 0.7, "PBE0-D3(BJ)": 0.6, "r²SCAN-D4": -2.0, "LC-ωPBE-D3(BJ)": 0.2}}], "forms_compared_with_outer_waters": {"about": "Each is from its own search, and as DFT left it. Their free energies are by ωB97M-V and the learned potential's vibrations, and are unsure by about 10 kJ/mol. ", "forms": [{"form": "[TeO(OH)₂(H₂O)₂]", "spin": "singlet", "shape": "square pyramidal", "free_energy_kJ_per_mol": 0}, {"form": "[Te(OH)₄(H₂O)]", "spin": "singlet", "shape": "square pyramidal", "donors": {"OH": 4, "H₂O": 1}, "free_energy_kJ_per_mol": 9}]}, "its_clusters_with_outer_waters": [{"its_form_in_this_cluster": {"form": "[TeO(OH)₂(H₂O)₂]", "spin": "singlet", "shape": "square pyramidal", "donors": {"OH": 2, "O": 1, "H₂O": 2}}, "hydrogen_bonds_given_to_the_outer_waters": 6, "hydrogen_bonds_taken_from_them": 5, "ωB97M-V_charge_on_them_e": -0.01, "B3LYP-D4_bonds_to_the_centre_Å": {"O": [1.881], "OH": [1.969, 2.017], "H₂O": [2.571, 2.774]}, "ωB97M-V_chemical_potential_less_that_with_no_outer_waters_kJ_per_mol": 10.4}, {"hydrogen_bonds_given_to_the_outer_waters": 4, "hydrogen_bonds_taken_from_them": 4, "ωB97M-V_charge_on_them_e": 0.01, "B3LYP-D4_bonds_to_the_centre_Å": {"O": [1.868], "OH": [1.957, 2.001], "H₂O": [2.515]}, "ωB97M-V_chemical_potential_less_that_with_no_outer_waters_kJ_per_mol": -7.3}]}, {"species": "C₆H₆O₂", "spin": "singlet", "the_ligands'_movable_protons_are_on": {"phenolic O": 2}, "most_positive_proton": {"on": "O", "ωB97M-V_charge_e": 0.426, "B3LYP-D4_bond_length_Å": 0.97}, "ωB97M-V_most_negative_donor's_charge_e": -0.57, "ωB97M-V_levels_eV": {"highest filled": -8.312, "lowest empty": 1.026}, "ωB97M-V_dipole_D": 3.54, "ωB97M-V_SMD_solvation_energy_kJ_per_mol": -33.1, "CCSD_T1_diagnostic": 0.0114, "B3LYP-D4_zero_point_energy_kJ_per_mol": 284.4, "symmetry_number": 1, "searched": {"relaxations by the learned potential": 132, "constitutions ranked by DFT": 1, "forms that DFT began to relax": 2}, "its_clusters_with_outer_waters": [{"hydrogen_bonds_given_to_the_outer_waters": 2, "hydrogen_bonds_taken_from_them": 3, "ωB97M-V_charge_on_them_e": 0.05, "ωB97M-V_chemical_potential_less_that_with_no_outer_waters_kJ_per_mol": 5.6}, {"hydrogen_bonds_given_to_the_outer_waters": 2, "hydrogen_bonds_taken_from_them": 3, "ωB97M-V_charge_on_them_e": 0.03, "ωB97M-V_chemical_potential_less_that_with_no_outer_waters_kJ_per_mol": 10.7}, {"hydrogen_bonds_given_to_the_outer_waters": 2, "hydrogen_bonds_taken_from_them": 3, "ωB97M-V_charge_on_them_e": 0.04, "ωB97M-V_chemical_potential_less_that_with_no_outer_waters_kJ_per_mol": 4.7}]}, {"species": "[Te(C₆H₄O₂)(OH)₂]", "spin": "singlet", "coordination_number": 4, "shape": "seesaw", "opposite_each_other": ["OH and phenolic O of C₆H₄O₂"], "bonds_to_the_centre": [{"donor": "phenolic O of C₆H₄O₂", "B3LYP-D4_lengths_Å": [2.011, 2.12], "ωB97M-V_bond_orders": [0.66, 0.5]}, {"donor": "OH", "B3LYP-D4_lengths_Å": [1.975, 2.018], "ωB97M-V_bond_orders": [0.74, 0.66]}], "ωB97M-V_charges_e": {"Te": 2.09, "C₆H₄O₂": -1.11, "OH, on average": -0.49}, "most_positive_proton": {"on": "O", "ωB97M-V_charge_e": 0.416, "B3LYP-D4_bond_length_Å": 0.976}, "ωB97M-V_levels_eV": {"highest filled": -8.161, "lowest empty": 0.156}, "ωB97M-V_dipole_D": 3.7, "ωB97M-V_SMD_solvation_energy_kJ_per_mol": -84.1, "CCSD_T1_diagnostic": 0.0158, "B3LYP-D4_zero_point_energy_kJ_per_mol": 297.2, "symmetry_number": 0.5, "searched": {"relaxations by the learned potential": 176, "constitutions ranked by DFT": 24, "forms that DFT began to relax": 9}, "other_forms": [{"form": "[Te(C₆H₄O₂)(OH)₂(H₂O)]", "spin": "singlet", "shape": "square pyramidal", "donors": {"phenolic O of C₆H₄O₂": 2, "OH": 2, "H₂O": 1}, "free_energy_above_it_with_no_outer_waters_kJ_per_mol": {"ωB97M-V": 8.4, "PBE0-D3(BJ)": 8.5, "r²SCAN-D4": 6.2, "LC-ωPBE-D3(BJ)": 10.8}}], "B3LYP-D4_harmonic_wavenumbers_cm⁻¹": "60 95 158 207 212 247 254 259 283 287 331 464 502 534 555 570 574 620 649 756 761 813 868 875 898 956 984 1000 1038 1110 1146 1207 1273 1288 1370 1483 1502 1632 1642 3181 3191 3199 3205 3714 3738", "B3LYP-D4_atoms_Å": "Te 0.000 0.000 0.000; O -0.156 -1.912 -0.603; C -0.198 -2.101 -1.958; C -0.408 -3.355 -2.525; C -0.455 -3.465 -3.922; C -0.293 -2.330 -4.726; C -0.078 -1.070 -4.151; C -0.024 -0.954 -2.760; O 0.201 0.201 -2.100; H -0.537 -4.226 -1.879; H -0.621 -4.443 -4.379; H -0.331 -2.424 -5.814; H 0.052 -0.179 -4.770; O -1.865 0.540 -0.365; O -0.531 -0.762 1.792; H -1.235 -1.433 1.733; H -2.390 0.500 0.457", "its_clusters_with_outer_waters": [{"its_form_in_this_cluster": {"form": "[Te(C₆H₄O₂)(OH)₂(H₂O)]", "spin": "singlet", "shape": "square pyramidal", "donors": {"phenolic O of C₆H₄O₂": 2, "OH": 2, "H₂O": 1}}, "hydrogen_bonds_given_to_the_outer_waters": 4, "hydrogen_bonds_taken_from_them": 4, "ωB97M-V_charge_on_them_e": 0.04, "B3LYP-D4_bonds_to_the_centre_Å": {"phenolic O of C₆H₄O₂": [2.03, 2.145], "OH": [1.965, 2.048], "H₂O": [2.681]}, "ωB97M-V_chemical_potential_less_that_with_no_outer_waters_kJ_per_mol": 17.2}], "the_first_cluster's_B3LYP-D4_atoms_Å": "Te 0.000 0.000 0.000; O 0.425 -1.512 -1.286; C 0.210 -1.233 -2.606; C 0.302 -2.209 -3.596; C 0.057 -1.852 -4.929; C -0.281 -0.535 -5.258; C -0.376 0.446 -4.261; C -0.122 0.100 -2.932; O -0.165 0.974 -1.904; H 0.563 -3.233 -3.319; H 0.129 -2.612 -5.711; H -0.473 -0.263 -6.299; H -0.637 1.479 -4.504; O -1.938 -0.239 -0.219; O -0.001 -1.487 1.409; H -0.605 -2.237 1.176; H -2.382 -0.693 0.554; O -1.800 3.170 -1.641; H -1.194 2.441 -1.903; H -2.664 2.715 -1.554; O -0.814 2.398 0.879; H -1.238 2.791 0.082; H -1.542 2.252 1.537; O 1.124 -2.944 3.503; H 0.878 -2.333 2.772; H 0.534 -3.725 3.355; O -0.152 -1.731 5.628; H 0.362 -2.219 4.937; H -0.637 -2.417 6.111; O -3.424 -1.358 1.762; H -4.120 -0.666 1.687; H -2.895 -1.115 2.558; O -2.688 1.885 2.800; H -3.521 1.595 2.371; H -2.285 1.060 3.153; O -4.943 0.922 1.403; H -5.875 1.142 1.548; H -4.743 1.149 0.462; O -0.705 -4.944 3.022; H -0.354 -5.776 2.672; H -1.172 -4.522 2.265; O -3.924 1.390 -1.104; H -3.178 0.775 -0.891; H -4.379 0.994 -1.862; O 3.773 -3.687 3.291; H 2.819 -3.433 3.335; H 3.875 -4.109 2.425; O -1.514 -0.516 3.541; H -1.153 -0.896 4.375; H -0.894 -0.819 2.837; O -1.869 -3.495 0.971; H -2.616 -2.883 1.150; H -1.998 -3.816 0.065"}], "run_times": ["a search by a learned potential (OrbMol-v2, with a cheap continuum), with single points by B3LYP-D4 in C-PCM water in PySCF, 3 runs (3 to 14 atoms): 18 to 140 s each on 8 vCPUs (AMD EPYC).", "relaxation of the likeliest forms by B3LYP-D4 in C-PCM water, in PySCF, 3 runs (3 to 14 atoms): 17 to 169 s each on 4 vCPUs (AMD EPYC).", "a search by a learned potential (OrbMol-v2, with a cheap continuum), with single points and forces by B3LYP-D4 in C-PCM water in PySCF, 2 runs (15 to 26 atoms): 147 to 857 s each on 8 vCPUs (AMD EPYC, Intel Xeon).", "relaxation of the likeliest forms by B3LYP-D4 in C-PCM water, in PySCF, 2 runs (15 to 23 atoms): 243 to 1,043 s each on 8 vCPUs (AMD EPYC, Intel Xeon).", "vibrations by B3LYP-D4 in C-PCM water, in PySCF, 5 runs (3 to 14 atoms): 5 to 352 s each on 4 vCPUs (AMD EPYC, Intel Xeon).", "def2-TZVPD single points in PySCF, in four functionals in SMD water, and in ωB97M-V also in C-PCM and a vacuum, 14 runs (3 to 23 atoms): 11 to 1,241 s each on 4 vCPUs (AMD EPYC, Intel Xeon).", "a search for forms with more bound waters by a learned potential (OrbMol-v2, with a cheap continuum), with single points by B3LYP-D4 in C-PCM water in PySCF, 2 runs (15 to 23 atoms): 74 to 90 s each on 8 vCPUs (AMD EPYC).", "a search of outer waters by a learned potential (OrbMol-v2, with a cheap continuum), 11 runs (45 to 56 atoms): 521 to 1,308 s each on 32 vCPUs (AMD EPYC, Intel Xeon).", "relaxation with outer waters by B3LYP-D4 in C-PCM water, in PySCF, 11 runs (45 to 56 atoms): 324 to 1,201 s each on 16 vCPUs (AMD EPYC, Intel Xeon).", "def2-TZVPD single points in PySCF, in three functionals in SMD water, 9 runs (45 to 50 atoms): 617 to 996 s each on 16 vCPUs (AMD EPYC, Intel Xeon).", "vibrations with outer waters by B3LYP-D4 in C-PCM water, in PySCF, 12 runs (48 to 53 atoms): 1,084 to 3,277 s each on 32 vCPUs (AMD EPYC, Intel Xeon).", "vibrations by B3LYP-D4 in C-PCM water, in PySCF, 2 runs (17 to 20 atoms): 325 to 552 s each on 16 vCPUs (AMD EPYC, Intel Xeon).", "def2-TZVPD single points in PySCF, in three functionals in SMD water, 2 runs (53 to 56 atoms): 1,112 to 1,543 s each on 32 vCPUs (AMD EPYC)."]}